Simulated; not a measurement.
{"material": "amorphous SiO₂/largely crystalline HfO₂ with an oxide layer of 75% Lu and 25% Ba", "family": "dipole layers between amorphous silica and largely crystalline hafnia", "design": {"dopant": "Lu", "codopant": "Ba", "share": 25}, "added_cations_1e14_per_cm2": {"Ba": 1.81, "Lu": 5.44}, "method": "Learned potentials made this structure. NEP89 quenched the two films, and PET-MAD relaxed them, and then, with every mass set to 25 u, melted the middle of the stack at 5000 K, held it at 3200 K for 4.5 ps, cooled it to 1400 K in 9 ps and then to 100 K, and relaxed it. r²SCAN at 500 eV (PAW, Γ point, dipole correction) then relaxed it for up to 12 steps, towards 0.12 eV/Å. Atoms tagged 0 stayed where the potentials put them, and those tagged 2 moved as one body. The undoped stacks' and crystalline oxides' values were calculated beforehand in the DFT code, with the same PAW files. A threshold shift is the vacuum step of a blank, which is the same stack with a layer of HfO₂, less this stack's.", "check_against_measurements": "This method missed its check: for six elements, differences between mean shifts were 0.32 V off, where 0.25 was allowed and predicting no change gives 0.44. That supports a large change's direction, and not its size. The other quantities are unchecked. No measured shift was compared for Ba. No measured shift was compared for Lu.", "limits": "There is no silicon channel, gate metal or fixed charge, and the layer was put at the interface by hand. The potentials have no explicit long-range electrostatics. PET-MAD's energies favour large dipoles more than r²SCAN's do, so it probably exaggerates differences between layers. The slab's free faces can set its gap. The melt's height is fixed by an assumed volume for each oxide, which the added thickness mostly repeats.", "note": "This is one small glass. Its step scatters from glass to glass by 0.6 to 1.2 V, depending on the layer, so only the mean of many is a prediction. A state's shares are as the DFT code divides it among the atoms, and another division would give other shares.", "zero_of_the_shifts": "The blank only adds HfO₂ to HfO₂, which should shift nothing, yet its vacuum step lies 0.26 ± 0.05 V from that of the stack with no layer, for an unknown cause. So the zero of these shifts is unsure by about that much, and those from the blank were mostly more negative than the measured ones.", "threshold_shift_of_all_cells_V": {"mean": -0.548, "standard_error": 0.073, "cells": 128, "mean_from_the_stack_with_no_layer": -0.284}, "r2SCAN": {"vacuum_step_hafnia_less_silica_eV": -0.534, "slab_gap_eV": 4.211, "highest_filled_state_shares": {"O": 0.84, "Si": 0.01, "Hf": 0.01, "Lu": 0.14, "Ba": 0.0}, "lowest_empty_state_shares": {"O": 0.39, "Si": 0.0, "Hf": 0.61, "Lu": 0.0, "Ba": 0.0}, "threshold_shift_V": -1.084, "largest_force_left_eV_per_angstrom": 0.678, "dopants": {"Ba": {"effective_coordination_number": 5.95, "oxygen_bond_angstrom": 2.722, "share_of_its_oxygens_on_Si": 0.54, "share_of_its_oxygens_on_Hf": 0.38}, "Lu": {"effective_coordination_number": 5.08, "oxygen_bond_angstrom": 2.177, "share_of_its_oxygens_on_Si": 0.38, "share_of_its_oxygens_on_Hf": 0.52}}, "Si_O_Si_bridges": 44, "oxygens_on_one_Si": 8, "O_O_bonds": 0}, "structure_from_the_learned_potentials": {"cell_angstrom": [10.5, 10.5, 29.0], "elements": "O O O O Si O Si O O O O O Si O O Si Si Si O Si Si O O O Si O Si O O Si O O O Si O O O O O Si Si O O Si O O O O O Si Si O O O O O O Si Si O Si O O O Si Si O O Si O O Si O O Hf Hf O O O O O O O O O Hf Hf O Hf O Hf Hf Hf Hf O O Hf O Hf O O O O O O O O Hf Hf O Hf Hf Hf O O O Hf O O O O O O Hf O Hf O O O O O O Hf Hf O O O Hf O O O O Hf Hf O O Lu O O Ba Lu Lu O O O O O Ba Lu Lu O Lu O", "tags": "1011000011011110101110010000111011011111000100010111010000001110010100101121121211222112121112222122121112122222112222212112111112122121111222121111111111111111111", "positions_angstrom": [[4.47, 8.479, 10.045], [8.443, 6.073, 7.727], [7.957, 3.907, 14.383], [5.607, 10.254, 11.823], [9.724, 2.888, 8.208], [2.887, 0.908, 7.913], [4.263, 3.494, 6.881], [10.034, 6.24, 5.717], [0.673, 9.18, 10.097], [10.042, 0.608, 11.488], [4.219, 4.968, 6.214], [10.282, 6.344, 10.169], [3.5, 1.832, 9.196], [5.739, 6.278, 9.391], [1.669, 9.618, 12.525], [7.697, 0.242, 5.738], [2.387, 3.163, 11.688], [8.454, 5.959, 6.094], [7.964, 5.514, 10.247], [4.204, 5.339, 11.879], [6.63, 6.241, 10.736], [3.634, 6.554, 8.076], [2.22, 6.694, 5.911], [1.182, 4.241, 11.369], [1.938, 1.7, 6.826], [7.77, 4.581, 5.504], [6.352, 8.117, 5.998], [4.83, 7.526, 5.853], [9.471, 5.331, 12.554], [6.171, 0.635, 10.568], [9.243, 2.829, 12.3], [3.028, 2.708, 6.125], [8.895, 8.748, 8.86], [9.16, 5.675, 9.156], [8.655, 2.882, 7.021], [9.234, 2.068, 9.519], [9.381, 6.881, 17.621], [3.567, 5.723, 13.303], [2.448, 2.03, 10.462], [9.02, 1.781, 11.092], [7.491, 9.409, 8.381], [9.236, 10.458, 5.294], [0.541, 7.594, 7.812], [0.31, 9.649, 11.656], [6.641, 9.567, 5.266], [3.904, 3.24, 8.473], [10.012, 4.357, 8.843], [6.767, 9.986, 9.651], [6.643, 8.289, 7.58], [4.272, 6.95, 9.483], [9.294, 3.949, 13.507], [4.378, 8.311, 12.755], [7.672, 0.173, 7.372], [9.61, 8.854, 12.411], [0.144, 10.117, 7.579], [0.609, 8.67, 5.411], [5.844, 3.1, 6.71], [0.024, 8.908, 8.66], [0.727, 7.261, 6.212], [7.322, 1.73, 5.186], [0.318, 5.614, 11.537], [3.872, 3.81, 11.503], [3.488, 6.24, 10.717], [1.306, 0.767, 5.654], [0.179, 10.134, 5.949], [5.262, 8.652, 11.502], [0.671, 2.4, 7.627], [0.997, 6.734, 12.428], [3.73, 6.478, 6.478], [7.495, 7.1, 5.452], [4.918, 1.314, 9.83], [7.357, 3.101, 6.092], [9.954, 5.247, 20.162], [10.248, 0.101, 17.784], [7.336, 7.036, 23.386], [3.396, 1.707, 17.95], [6.875, 5.528, 16.424], [8.484, 1.787, 23.814], [4.39, 6.737, 18.255], [8.81, 3.538, 22.001], [0.005, 0.738, 15.002], [4.996, 3.532, 17.928], [3.233, 5.283, 23.811], [0.836, 3.534, 21.808], [0.797, 8.786, 23.766], [0.533, 10.437, 19.619], [3.806, 8.002, 16.728], [8.485, 8.785, 23.814], [0.687, 3.711, 19.511], [6.084, 3.539, 21.801], [3.406, 4.889, 18.123], [5.848, 0.075, 19.558], [8.956, 6.919, 19.547], [7.336, 3.537, 23.387], [3.239, 8.79, 23.81], [6.043, 8.788, 23.755], [4.675, 8.789, 22.281], [4.988, 8.814, 20.172], [9.927, 8.787, 22.292], [3.238, 1.787, 23.81], [2.424, 1.044, 16.308], [3.555, 3.537, 21.993], [8.292, 8.121, 15.074], [0.692, 7.74, 15.047], [9.965, 8.668, 20.118], [3.56, 7.037, 22.001], [2.615, 3.234, 19.23], [4.675, 1.789, 22.28], [7.339, 0.035, 23.387], [0.794, 1.788, 23.769], [9.927, 1.788, 22.293], [2.089, 3.535, 23.391], [8.807, 1.644, 18.017], [7.248, 7.916, 18.736], [8.808, 7.04, 21.996], [6.039, 5.288, 23.758], [2.089, 7.037, 23.392], [6.086, 7.035, 21.799], [0.838, 7.04, 21.807], [10.423, 3.016, 17.749], [3.559, 0.04, 21.994], [1.931, 8.361, 17.58], [10.186, 1.77, 20.054], [2.094, 0.036, 23.392], [5.707, 8.346, 16.341], [5.728, 6.974, 19.71], [5.15, 1.885, 20.122], [2.291, 0.513, 19.108], [3.08, 6.146, 16.158], [0.791, 5.291, 23.759], [4.701, 5.139, 20.111], [8.481, 5.29, 23.81], [4.672, 5.286, 22.283], [6.179, 3.718, 19.632], [6.043, 1.79, 23.754], [7.684, 0.466, 19.133], [0.079, 3.988, 14.482], [6.865, 3.555, 16.096], [3.038, 9.035, 15.177], [8.812, 0.037, 22.001], [0.837, 0.036, 21.812], [6.086, 0.036, 21.801], [7.391, 7.381, 16.658], [9.923, 5.29, 22.286], [4.831, 0.329, 17.885], [7.392, 1.486, 11.205], [0.781, 2.504, 15.824], [1.5, 5.384, 18.517], [5.233, 3.121, 15.077], [3.769, 0.507, 13.818], [1.104, 9.824, 16.109], [0.894, 6.67, 16.928], [7.264, 5.585, 19.786], [2.663, 3.571, 16.612], [2.423, 2.725, 13.261], [6.658, 7.761, 11.362], [7.582, 3.269, 18.293], [8.296, 0.179, 14.161], [3.501, 4.176, 14.771], [2.486, 7.763, 13.496], [7.962, 1.778, 16.227], [9.649, 7.29, 13.714], [5.831, 5.396, 11.861]]}, "structure_after_r2SCAN": {"cell_angstrom": [10.5, 10.5, 29.0], "elements": "O O O O Si O Si O O O O O Si O O Si Si Si O Si Si O O O Si O Si O O Si O O O Si O O O O O Si Si O O Si O O O O O Si Si O O O O O O Si Si O Si O O O Si Si O O Si O O Si O O Hf Hf O O O O O O O O O Hf Hf O Hf O Hf Hf Hf Hf O O Hf O Hf O O O O O O O O Hf Hf O Hf Hf Hf O O O Hf O O O O O O Hf O Hf O O O O O O Hf Hf O O O Hf O O O O Hf Hf O O Lu O O Ba Lu Lu O O O O O Ba Lu Lu O Lu O", "tags": "1011000011011110101110010000111011011111000100010111010000001110010100101121121211222112121112222122121112122222112222212112111112122121111222121111111111111111111", "positions_angstrom": [[4.305, 8.394, 10.135], [8.443, 6.073, 7.727], [7.638, 3.493, 14.02], [5.511, 10.174, 11.813], [9.724, 2.888, 8.208], [2.887, 0.908, 7.913], [4.263, 3.494, 6.881], [10.034, 6.24, 5.717], [0.727, 9.074, 10.078], [9.856, 0.309, 11.374], [4.219, 4.968, 6.214], [10.323, 6.316, 10.155], [3.49, 1.814, 9.181], [5.753, 6.36, 9.334], [1.447, 9.399, 12.638], [7.697, 0.242, 5.738], [2.251, 3.013, 11.64], [8.454, 5.959, 6.094], [7.967, 5.611, 10.2], [4.24, 5.116, 11.776], [6.588, 6.211, 10.698], [3.634, 6.554, 8.076], [2.22, 6.694, 5.911], [1.122, 4.094, 11.18], [1.938, 1.7, 6.826], [7.77, 4.581, 5.504], [6.352, 8.117, 5.998], [4.83, 7.526, 5.853], [9.312, 5.07, 12.319], [6.098, 0.543, 10.56], [9.348, 2.583, 12.222], [3.028, 2.708, 6.125], [8.896, 8.765, 8.87], [9.181, 5.697, 9.142], [8.655, 2.882, 7.021], [9.233, 2.007, 9.474], [8.855, 6.131, 17.191], [3.715, 5.638, 13.182], [2.391, 1.913, 10.403], [8.988, 1.598, 11.011], [7.491, 9.409, 8.381], [9.236, 10.458, 5.294], [0.541, 7.594, 7.812], [0.208, 9.404, 11.632], [6.641, 9.567, 5.266], [3.904, 3.24, 8.473], [10.012, 4.357, 8.843], [6.687, 9.891, 9.641], [6.643, 8.289, 7.58], [4.24, 6.894, 9.493], [9.073, 3.746, 13.335], [4.175, 8.329, 12.851], [7.672, 0.173, 7.372], [9.468, 8.504, 12.18], [0.144, 10.117, 7.579], [0.609, 8.67, 5.411], [5.844, 3.1, 6.71], [0.024, 8.908, 8.66], [0.727, 7.261, 6.212], [7.322, 1.73, 5.186], [0.261, 5.436, 11.472], [3.786, 3.584, 11.603], [3.512, 5.984, 10.611], [1.306, 0.767, 5.654], [0.179, 10.134, 5.949], [5.075, 8.571, 11.594], [0.671, 2.4, 7.627], [0.932, 6.397, 12.528], [3.73, 6.478, 6.478], [7.495, 7.1, 5.452], [4.894, 1.279, 9.806], [7.357, 3.101, 6.092], [9.267, 4.318, 19.75], [9.62, -0.688, 17.381], [6.701, 6.111, 22.946], [2.965, 0.91, 17.968], [6.249, 4.922, 16.073], [7.849, 0.861, 23.374], [3.699, 5.994, 17.871], [8.175, 2.613, 21.561], [-0.397, 0.512, 14.773], [4.31, 2.667, 17.676], [2.598, 4.358, 23.372], [0.201, 2.608, 21.368], [0.162, 7.861, 23.327], [0.002, 9.461, 19.145], [3.369, 7.818, 16.783], [7.85, 7.859, 23.374], [0.009, 2.847, 19.139], [5.449, 2.613, 21.362], [2.749, 4.155, 18.002], [5.381, -0.872, 19.22], [8.394, 6.043, 19.095], [6.701, 2.611, 22.948], [2.604, 7.865, 23.37], [5.408, 7.863, 23.315], [4.04, 7.863, 21.841], [4.371, 7.904, 19.743], [9.292, 7.862, 21.852], [2.603, 0.862, 23.37], [2.024, 0.83, 16.226], [2.92, 2.611, 21.553], [7.756, 7.556, 14.691], [0.217, 7.594, 14.954], [9.354, 7.766, 19.702], [2.925, 6.112, 21.561], [1.957, 2.478, 18.91], [4.04, 0.863, 21.841], [6.704, -0.89, 22.947], [0.159, 0.863, 23.329], [9.292, 0.862, 21.853], [1.454, 2.61, 22.951], [8.284, 0.886, 17.484], [6.711, 7.136, 18.435], [8.173, 6.114, 21.556], [5.404, 4.362, 23.318], [1.454, 6.111, 22.952], [5.451, 6.11, 21.36], [0.203, 6.114, 21.367], [9.838, 2.308, 17.317], [2.924, -0.886, 21.554], [1.283, 8.018, 17.561], [9.584, 0.9, 19.598], [1.458, -0.889, 22.953], [5.233, 7.691, 16.189], [5.151, 6.099, 19.258], [4.531, 0.92, 19.653], [1.709, -0.187, 18.98], [2.496, 6.227, 15.522], [0.156, 4.366, 23.319], [4.142, 4.282, 19.721], [7.846, 4.364, 23.371], [4.037, 4.361, 21.843], [5.644, 2.861, 19.187], [5.408, 0.864, 23.314], [7.063, -0.227, 18.596], [-0.33, 4.009, 14.488], [6.521, 2.985, 15.642], [2.713, 8.896, 15.246], [8.177, -0.889, 21.562], [0.202, -0.89, 21.372], [5.451, -0.889, 21.361], [6.921, 6.741, 16.27], [9.288, 4.365, 21.847], [4.087, -0.795, 17.672], [7.348, 1.382, 11.154], [0.494, 2.273, 15.479], [0.884, 4.752, 18.275], [4.836, 2.645, 14.745], [3.49, 0.334, 13.801], [0.68, 9.533, 15.824], [0.533, 6.234, 16.652], [6.659, 4.704, 19.307], [2.119, 3.597, 16.183], [2.079, 2.612, 13.206], [6.459, 7.653, 11.485], [7.023, 2.538, 17.79], [7.967, -0.287, 13.699], [3.311, 4.089, 14.577], [2.391, 7.405, 13.706], [7.352, 1.07, 15.736], [9.388, 6.973, 13.537], [5.856, 5.13, 11.652]]}, "run_times": ["melt and quench of 2 cells with the learned potential PET-MAD, 64 runs (163 atoms): 1,997 to 6,034 s each on 4 vCPUs (AMD EPYC, Intel Xeon).", "r²SCAN relaxation, 128 runs (163 atoms): 150 to 2,032 s each on 16 vCPUs (AMD EPYC, Intel Xeon).", "HSE06 single point, 4 runs (163 atoms): 460 to 1,134 s each on 16 vCPUs (AMD EPYC, Intel Xeon)."]}